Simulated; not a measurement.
{"formula": "Ba4As2O", "space_group": "P2_1/m", "property": "band gap", "method": {"name": "HSE06, without phonons or spin–orbit coupling, but for the values that name the coupling", "program": "dft", "known_error": "In our tests on 150 semiconductors to which it gave 1 to 4 eV, HSE06 missed the measured gap by 0.3 eV on average, and was up to about 1 eV too narrow in ionic ones."}, "notes": ["HSE06's band edges were sought on its k-mesh, at points where the ground state's bands lie at or near their edges, and where its own levels pointed to a narrower gap. So a place that symmetry doesn't fix is usually taken from those bands, and is only rough.", "Coordinates of k are in the reciprocal axes of the conventional cell."], "structure": {"cell": {"a": 7.337, "b": 7.244, "c": 9.531, "beta": 109.33}, "sites": [["Ba", "2e", 0.0663, 0.25, 0.3636], ["Ba", "2e", 0.0843, 0.25, 0.9248], ["Ba", "4f", 0.4991, 0.0017, 0.2566], ["As", "2e", 0.7176, 0.25, 0.051], ["As", "2e", 0.7704, 0.25, 0.5706], ["O", "2e", 0.2692, 0.25, 0.1978]], "relaxed_in": "r²SCAN+rVV10", "starting_structure": "a calculated one from the Alexandria database"}, "values": {"band_gap_eV": 1.17, "gap_type": "indirect", "valence_top_at": "near k = (0.33, 0, 0)", "conduction_bottom_at": "Γ", "least_direct_gap_eV": 1.25, "least_direct_gap_at": "Γ", "band_gap_with_spin_orbit_eV": 1.17}, "ground_state": {"method": "r²SCAN+rVV10", "program": "dft", "energy_above_hull_meV_per_atom": 69, "band_gap_eV": 0.91, "magnetic_order": "none"}, "notes_on_the_results": {"notes": ["Spin–orbit coupling doesn't change the gap in r²SCAN on this structure, and so is taken not to change HSE06's.", "The remaining notes are on the crystal's structure and ground state.", "The crystal lies 69 meV per atom above another structure of this formula, one built by analogy with a form of Ba₄Bi₂O, in space group I4mm.", "Another structure of this formula, one from the Materials Project in space group I4/mmm, lies 66 meV per atom below the crystal."]}, "run_times": {"this_property": ["HSE06 single point with band energies (14 atoms, 36 k-points, bands at 8 k-points): 39 s on 32 vCPUs (Intel Xeon).", "r²SCAN single point, 2 runs (14 atoms): 22 s (24 k-points) and 27 s (80 k-points) on 4 vCPUs (Intel Xeon).", "r²SCAN single point with band energies (14 atoms, 24 k-points, bands at 76 k-points): 8 s on 16 vCPUs (AMD EPYC).", "r²SCAN single point with band energies (14 atoms, 24 k-points, bands at 21 k-points): 38 s on 4 vCPUs (Intel Xeon).", "r²SCAN+SOC single point with band energies (14 atoms, 24 k-points, with a search for the band edges over many further k-points): 43 s on 16 vCPUs (Intel Xeon).", "Together these used 40 vCPU-minutes.", "Of these, the runs added for a study of the band edges with spin–orbit coupling (methods run: r²SCAN, r²SCAN+SOC) used 19 vCPU-minutes.", "A calculation may also rest on runs that weren't added for it."]}}